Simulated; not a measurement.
{"formula": "C10H5Ag2N3O4", "space_group": "Cc", "property": "band gap under pressure", "method": {"name": "r²SCAN+rVV10, from cells of slightly less and more volume with the shape and atoms relaxed, at 0 K", "program": "dft", "known_error": "In our tests of r²SCAN on nine mostly stiff crystals without moments, the gap's dE/d ln V was on average 1.0 eV from the measured one and its dE/dP 7 meV per GPa, though a soft crystal's error per GPa can be many times that."}, "notes": ["The remaining notes are on the crystal's structure and ground state.", "r²SCAN+rVV10 puts Cu's and Ag's filled d levels too high, so such a compound's gap is typically 0.6 to 1.1 eV too narrow, and can close."], "caution": "Some of these results are doubtful; see the notes after them.", "values": {"gap_slope_with_pressure_meV_per_GPa": -61.5, "gap_slope_with_log_volume_eV": 1.09, "least_direct_gap_slope_with_log_volume_eV": 0.24, "hydrostatic_bulk_modulus_GPa": 17.8}, "structure": {"cell": {"a": 5.039, "b": 19.83, "c": 10.337, "beta": 98.32}, "sites": [["Ag", "4a", 0, 0.0883, 0], ["Ag", "4a", 0.128, 0.275, 0.6564], ["C", "4a", 0.0466, 0.4564, 0.2461], ["C", "4a", 0.0533, 0.3338, 0.3019], ["C", "4a", 0.0624, 0.056, 0.5939], ["C", "4a", 0.1127, 0.248, 0.9904], ["C", "4a", 0.1331, 0.1554, 0.3214], ["C", "4a", 0.16, 0.2292, 0.3374], ["C", "4a", 0.1694, 0.1113, 0.6637], ["C", "4a", 0.3569, 0.2698, 0.4088], ["C", "4a", 0.421, 0.1067, 0.7401], ["C", "4a", 0.4247, 0.0098, 0.1749], ["O", "4a", 0.1791, 0.309, 1.0032], ["O", "4a", 0.2535, 0.1992, 0.0421], ["O", "4a", 0.3329, 0.1179, 0.3755], ["O", "4a", 0.4324, 0.3699, 0.7578], ["N", "4a", 0.1865, 0.004, 0.0982], ["N", "4a", 0.2846, 0.3354, 0.3854], ["N", "4a", 0.4715, 0.2297, 0.7722], ["H", "4a", 0.0216, 0.4413, 0.6785], ["H", "4a", 0.0557, 0.1578, 0.6539], ["H", "4a", 0.2426, 0.4642, 0.303], ["H", "4a", 0.372, 0.4401, 0.0306], ["H", "4a", 0.4823, 0.1472, 0.4282]], "relaxed_in": "r²SCAN+rVV10", "starting_structure": "a measured one from the Crystallography Open Database"}, "ground_state": {"method": "r²SCAN+rVV10", "program": "dft", "energy_above_hull_meV_per_atom": 222, "band_gap_eV": 2.28, "magnetic_order": "none"}, "notes_on_the_results": {"notes": ["With 2% less and more volume (steps of 0.02 in ln V), and the shape and atoms relaxed, the pressure changes by +0.38 and −0.33 GPa, which is a bulk modulus of 17.8 GPa. Each 1% of volume changes a by 0.79%, b by 0.37% and c by −0.02%, and the angles too.", "The r²SCAN+rVV10 gap changes by −22 meV when squeezed and by +21 meV when stretched, so dE/d ln V is 1.09 eV and dE/dP is −61.5 meV per GPa.", "The least direct gap changes by −3 meV when squeezed and by +6 meV when stretched, so its dE/d ln V is 0.24 eV and its dE/dP is −13.4 meV per GPa. The two sides differ, so that slope is rough.", "A slope of under 1 eV in the volume is within the method's error, so even its sign is unsure.", "The remaining notes are on the crystal's structure and ground state.", "Its volume ends 6% smaller than in the measured structure from which it began."]}, "run_times": {"this_property": ["r²SCAN+rVV10 relaxation in a fixed cell, 9 runs (48 atoms, 81 k-points): from 48 s (4 steps) to 2.3 min (9 steps) on 16 vCPUs (AMD EPYC), summing to 14 min.", "r²SCAN+rVV10 single point with band energies, 3 runs (48 atoms, 20 k-points): from 25 s (bands at 53 k-points) to 31 s (bands at 54 k-points) on 16 vCPUs (AMD EPYC), summing to 84 s.", "Together these used 4.0 vCPU-hours."]}}